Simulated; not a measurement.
{"formula": "C9H19NO7", "space_group": "P1", "property": "band gap", "method": {"name": "HSE06, without phonons or spin–orbit coupling, but for the values that name the coupling", "program": "dft", "known_error": "In our tests on crystals of molecules or rare-gas atoms, HSE06's gap was 2 to 4.6 eV narrower than our G₀W₀'s and 3.8 narrower than one measured band gap, though 0.3 above one edge of absorption."}, "notes": ["HSE06's band edges were sought on its k-mesh, at points where the ground state's bands lie at or near their edges, and where its own levels pointed to a narrower gap. So a place that symmetry doesn't fix is usually taken from those bands, and is only rough.", "Coordinates of k are in the reciprocal axes of the conventional cell."], "structure": {"cell": {"a": 6.147, "b": 6.681, "c": 7.371, "alpha": 95.43, "beta": 100.37, "gamma": 107.84}, "sites": [["C", "1a", 0, 0, 0], ["C", "1a", 0.0012, 0.3307, 0.4866], ["C", "1a", 0.0071, 0.6296, 0.9623], ["C", "1a", 0.1598, 0.0926, 0.8749], ["C", "1a", 0.1781, 0.5099, 0.4262], ["C", "1a", 0.5808, 0.1468, 0.4765], ["C", "1a", 0.6958, 0.7172, 0.0812], ["C", "1a", 0.7084, 0.718, 0.7528], ["C", "1a", 0.751, 0.313, 0.3947], ["H", "1a", 0.0196, 0.3724, 0.6377], ["H", "1a", 0.1024, 0.0149, 0.1401], ["H", "1a", 0.069, 0.0609, 0.7282], ["H", "1a", 0.1163, 0.6691, 0.1027], ["H", "1a", 0.1174, 0.6653, 0.8617], ["H", "1a", 0.1833, 0.1649, 0.4041], ["H", "1a", 0.217, 0.2661, 0.9208], ["H", "1a", 0.2773, 0.821, 0.4318], ["H", "1a", 0.4399, 0.0691, 0.7979], ["H", "1a", 0.5673, 0.1579, 0.1482], ["H", "1a", 0.6056, 0.5491, 0.7254], ["H", "1a", 0.5748, 0.8066, 0.0595], ["H", "1a", 0.6047, 0.5464, 0.0571], ["H", "1a", 0.5966, 0.8168, 0.7423], ["H", "1a", 0.7262, 0.465, 0.4362], ["H", "1a", 0.8029, 0.7665, 0.2227], ["H", "1a", 0.8231, 0.7519, 0.6549], ["H", "1a", 0.8939, 0.4641, 0.9344], ["H", "1a", 0.8764, 0.086, 1.0075], ["O", "1a", 0.0374, 0.1355, 0.4459], ["O", "1a", 0.1567, 0.696, 0.4742], ["O", "1a", 0.3232, 0.4775, 0.3445], ["O", "1a", 0.3563, 0.0205, 0.8968], ["O", "1a", 0.4233, -0.0012, 0.3598], ["O", "1a", 0.6069, 0.1732, 0.6503], ["O", "1a", 0.7168, 0.2702, 0.1998], ["N", "1a", 0.8543, 0.7664, 0.9467]], "relaxed_in": "r²SCAN+rVV10", "starting_structure": "a measured one from the Crystallography Open Database"}, "values": {"band_gap_eV": 6.56, "gap_type": "indirect", "valence_top_at": "zone-boundary point k = (0, 0.5, 0)", "conduction_bottom_at": "near k = (0.01, −0.12, 0.2)", "least_direct_gap_eV": 6.62, "least_direct_gap_at": "near k = (0.02, 0.07, −0.16)", "band_gap_with_spin_orbit_eV": 6.56}, "ground_state": {"method": "r²SCAN+rVV10", "program": "dft", "energy_above_hull_meV_per_atom": 165, "band_gap_eV": 5.25, "magnetic_order": "none"}, "notes_on_the_results": {"notes": ["Spin–orbit coupling doesn't change the gap in r²SCAN on this structure, and so is taken not to change HSE06's."]}, "run_times": {"this_property": ["HSE06 single point with band energies (36 atoms, 18 k-points, bands at 8 k-points): 26 s on 16 vCPUs (Intel Xeon).", "r²SCAN single point, 2 runs (36 atoms): 13 s (36 k-points) and 21 s (144 k-points) on 16 vCPUs (Intel Xeon).", "r²SCAN single point with band energies, 2 runs (36 atoms, 36 k-points): 8 s (bands at 53 k-points) and 16 s (bands at 154 k-points) on 16 vCPUs.", "r²SCAN+SOC single point with band energies (36 atoms, 36 k-points, with a search for the band edges over many further k-points): 2.0 min on 16 vCPUs (Intel Xeon).", "Together these used 55 vCPU-minutes.", "Of these, the runs added for a study of the band edges with spin–orbit coupling (methods run: r²SCAN, r²SCAN+SOC) used 48 vCPU-minutes.", "A calculation may also rest on runs that weren't added for it."]}}